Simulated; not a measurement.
{"formula": "CaLa2Pd", "space_group": "Pnma", "property": "magnetic ground state among collinear orders", "method": {"name": "r²SCAN", "program": "dft", "known_error": "On metals with no moment on V to Ni or in an f shell in our tests, it told rightly whether a magnet has a net moment or is an antiferromagnet in 4 of 7, gave moments to 7 of 18 that have no magnetic order, and made weak magnets' moments several times too large. Its competing phases and elements may have used any of our builds. Put on one zero, their energies agreed within 0.13 meV per atom in nine of ten, but about one magnetic run in fifty ended in another state."}, "notes": ["The moments are spins alone, and a site's is that within a sphere whose radius is about 0.4 of its atom's shortest bond."], "caution": "Some of these results are doubtful; see the notes after them.", "structure": {"cell": {"a": 7.487, "b": 10.518, "c": 6.62}, "sites": [["Ca", "4c", 0.0373, 0.25, 0.1524], ["La", "8d", 0.1663, 0.0645, 0.6741], ["Pd", "4c", 0.3812, 0.25, 0.9113]], "relaxed_in": "r²SCAN", "starting_structure": "a calculated one from the Alexandria database"}, "values": {"magnetic_order": "ferromagnetic", "kind_of_order_is_decided_in_this_method": false, "net_moment_μB_per_formula_unit": 0.49, "magnetisation_T": 0.044, "site_moments_μB": {"La": 0.06}, "spin_polarisation_at_fermi_level_percent": -3, "list_of_orders": [{"order": "parallel spins", "energy_meV_per_magnetic_atom": 0}, {"order": "no moments", "energy_meV_per_magnetic_atom": 18.6}]}, "ground_state": {"method": "r²SCAN", "program": "dft", "energy_above_hull_meV_per_atom": 27}, "notes_on_the_results": {"notes": ["By their coarse meshes of k-points, the list's energies can be several meV off.", "The polarisation is averaged over about 0.1 eV, and is negative since it favours the minority spin.", "The magnetic order is undecided, since a rougher run with opposed spins, which are slight within the atomic spheres, ended near or below parallel spins and wasn't followed up. The values are for the lowest of the other states. DFT often gives a metal weak moments that the real one lacks, so this one's may not be real.", "No state is clearly lower than this one, of those found from seven collinear starts. The list's distances and energies, per La, are from rougher runs with fewer k-points, on the structure relaxed from parallel spins. With the two compared states relaxed and with the full k-points, the best other state lies 16.6 meV per La higher. Most of the moment lies outside the spheres of the atoms that count as magnetic, so these energies aren't couplings between those atoms' spins. One rougher run, whose opposed spins are slight within the atomic spheres, ended 2.8 meV per La above parallel spins, and isn't counted among the other states. So parallel spins may lead by less or not at all."]}}